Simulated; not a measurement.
{"formula": "RbAgMgS2", "space_group": "Cmme", "property": "band gap", "method": {"name": "HSE06, without phonons or spin–orbit coupling, but for the values that name the coupling", "program": "dft", "known_error": "In our tests on 80 compounds of Cu or Ag, HSE06 missed the measured gap by 0.35 eV on average, and was usually too narrow."}, "notes": ["HSE06's band edges were sought on its k-mesh, at points where the ground state's bands lie at or near their edges, and where its own levels pointed to a narrower gap. So a place that symmetry doesn't fix is usually taken from those bands, and is only rough.", "Coordinates of k are in the reciprocal axes of the conventional cell."], "structure": {"cell": {"a": 6.096, "b": 13.746, "c": 6.038}, "sites": [["Rb", "4g", 0, 0.25, 0.2318], ["Ag", "4c", 0, 0, 0], ["Mg", "4b", 0.25, 0, 0.5], ["S", "8m", 0, 0.1101, 0.6997]], "relaxed_in": "r²SCAN+rVV10", "starting_structure": "a calculated one from the Alexandria database"}, "values": {"band_gap_eV": 3.19, "gap_type": "indirect, but nearly direct", "valence_top_at": "Γ", "conduction_bottom_at": "near k = (0, 0, 0.07)", "least_direct_gap_eV": 3.2, "least_direct_gap_at": "Γ", "band_gap_with_spin_orbit_eV": 3.18}, "ground_state": {"method": "r²SCAN+rVV10", "program": "dft", "energy_above_hull_meV_per_atom": 4, "band_gap_eV": 2.63, "magnetic_order": "none"}, "notes_on_the_results": {"notes": ["At their nearest, the two edges' k-points lie 0.08 Å⁻¹ apart.", "The gap with spin–orbit coupling is HSE06's, less the 0.01 eV that the coupling takes from the gap in r²SCAN on this structure."]}, "run_times": {"this_property": ["HSE06 single point with band energies (10 atoms, 36 k-points, bands at 2 k-points): 20 s on 16 vCPUs (Intel Xeon).", "r²SCAN single point, 2 runs (10 atoms): 14 s (36 k-points) and 19 s (144 k-points) on 4 vCPUs (Intel Xeon).", "r²SCAN single point with band energies, 3 runs (10 atoms, 36 k-points): from 8 s (bands at 4 k-points) to 27 s (bands at 63 k-points) on 4 vCPUs (Intel Xeon), summing to 44 s.", "r²SCAN+SOC single point with band energies (10 atoms, 36 k-points, with a search for the band edges over many further k-points): 7 s on 16 vCPUs (AMD EPYC).", "Together these used 12 vCPU-minutes.", "Of these, the runs added for a study of the band edges with spin–orbit coupling (methods run: r²SCAN, r²SCAN+SOC) used 7.0 vCPU-minutes.", "A calculation may also rest on runs that weren't added for it."]}}